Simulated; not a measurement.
{"formula": "Na5EuTaAs4", "space_group": "Cc", "property": "magnetic ground state among collinear orders", "method": {"name": "r²SCAN+rVV10", "program": "dft", "known_error": "On compounds whose moments are Eu's in our tests, it told rightly whether a magnet has a net moment or is an antiferromagnet in 40 of 65, gave a net moment to 25 of the 51 antiferromagnets, and gave moments to all 6 that have no magnetic order. Its competing phases and elements may have used any of our builds. Put on one zero, their energies agreed within 0.13 meV per atom in nine of ten, but about one magnetic run in fifty ended in another state."}, "notes": ["The moments are spins alone, and a site's is that within a sphere whose radius is about 0.4 of its atom's shortest bond.", "The values with spin–orbit coupling rest on a further run, with no atom moved and the spins started along c. All the others leave it out.", "r²SCAN can make the volume of a compound of divalent Eu 5% too small.", "r²SCAN puts europium's filled 4f states too high, so the real gap may be much wider than r²SCAN's.", "The ground state's band edges weren't searched for again with spin–orbit coupling, so its gap with that may be too wide. The ground state's two gaps alone don't show whether spin–orbit coupling has inverted the bands.", "With spin–orbit coupling a gap in r²SCAN+rVV10 is usually too narrow, unless the bands are inverted, so it needn't be nearer the real one than the gap without."], "caution": "Some of these results are doubtful; see the notes after them.", "structure": {"cell": {"a": 9.416, "b": 16.378, "c": 7.407, "beta": 91.01}, "sites": [["Na", "4a", 0, 0.0328, 0], ["Na", "4a", 0.0107, 0.3609, 0.3355], ["Na", "4a", 0.2272, 0.4304, 0.8087], ["Na", "4a", 0.2876, 0.071, 0.3471], ["Na", "4a", 0.3003, 0.2663, 0.4987], ["Eu", "4a", 0.2107, 0.2365, 0.0052], ["Ta", "4a", 0.0071, 0.165, 0.6121], ["As", "4a", 0.0019, 0.3089, 0.7221], ["As", "4a", 0.0065, 0.1709, 0.2791], ["As", "4a", 0.2202, 0.0959, 0.7316], ["As", "4a", 0.287, 0.4037, 0.2044]], "relaxed_in": "r²SCAN+rVV10", "starting_structure": "a calculated one from the Alexandria database"}, "values": {"magnetic_order": "ferromagnetic", "kind_of_order_is_decided_in_this_method": false, "net_moment_μB_per_formula_unit": 7.0, "magnetisation_T": 0.29, "site_moments_μB": {"Eu": 6.81, "Ta": 0.04}, "with_spin_orbit": {"sizes_of_spin_moments_μB": {"Eu": 6.77}, "net_spin_moment_μB_per_formula_unit": 6.98}, "without_it_on_the_same_k_points": {"sizes_of_spin_moments_μB": {"Eu": 6.81}, "net_spin_moment_μB_per_formula_unit": 7.0}, "list_of_orders": [{"order": "parallel spins", "energy_meV_per_magnetic_atom": 0}, {"order": "spins opposed in none of the Eu–Eu pairs at 5.95 Å, none at 6.06 Å and all at 8.59 Å", "energy_meV_per_magnetic_atom": 0.2}, {"order": "spins opposed in half of the Eu–Eu pairs at 5.95 Å, half at 6.06 Å and none at 8.59 Å", "energy_meV_per_magnetic_atom": 1.3}, {"order": "spins opposed in half of the Eu–Eu pairs at 5.95 Å, half at 6.06 Å and all at 8.59 Å", "energy_meV_per_magnetic_atom": 1.4}, {"order": "spins opposed in all of the Eu–Eu pairs at 5.95 Å, none at 6.06 Å and half at 8.59 Å", "energy_meV_per_magnetic_atom": 2.2}]}, "ground_state": {"method": "r²SCAN+rVV10", "program": "dft", "energy_above_hull_meV_per_atom": 0}, "notes_on_the_results": {"notes": ["By their coarse meshes of k-points, the list's energies can be several meV off.", "The magnetic order is undecided, since the lowest states are too close to rank with confidence. One of them has opposed spins and no net moment, and the values are for another.", "This is the lowest state found from nine collinear starts. The list's distances and energies, per Eu, are from rougher runs with fewer k-points, on the structure relaxed from parallel spins. With the full k-points, and relaxed only where that promised a gain, the best other state lies 0.2 meV per Eu higher. The gap depends on the order: in r²SCAN+rVV10 and on the same k-points, another state, with opposed spins and no net moment, has a gap that is 0.06 eV wider. In the rougher runs, an opposed order at +2.2 meV per Eu has a gap in r²SCAN+rVV10 that is 0.12 eV wider than parallel spins'. The list leaves out further states, from +1.9 up."]}}